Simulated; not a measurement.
{"formula": "PbCrPa2O8", "space_group": "Cmmm", "property": "magnetic ground state among collinear orders", "method": {"name": "r²SCAN", "program": "dft", "known_error": "On insulators without a U in our tests, it told rightly whether a magnet has a net moment or is an antiferromagnet in 124 of 135, missed measured ordered moments by 0.4 μB on average, and gave an order to 9 of 22 that really have none. Its competing phases and elements may have used any of our builds. Put on one zero, their energies agreed within 0.13 meV per atom in nine of ten, but about one magnetic run in fifty ended in another state."}, "notes": ["The moments are spins alone, and a site's is that within a sphere whose radius is about 0.4 of its atom's shortest bond.", "A label such as O1 counts that element's sites, in the structure's order.", "The values with spin–orbit coupling rest on a further run, with no atom moved and the spins started along c. All the others leave it out.", "Few compounds of Pa have been made, so a missing competing phase is likelier than usual."], "caution": "Some of these results are doubtful; see the notes after them.", "values": {"magnetic_order": "antiferromagnetic", "kind_of_order_is_decided_in_this_method": true, "net_moment_μB_per_formula_unit": 0.0, "site_moments_μB": {"Pb": [0.09, -0.09], "Cr": [2.26, -2.26], "O1": [0.05, -0.05], "O3": [0.08, -0.08]}, "with_spin_orbit": {"sizes_of_spin_moments_μB": {"Cr": 2.27}}, "without_it_on_the_same_k_points": {"sizes_of_spin_moments_μB": {"Cr": 2.26}}, "list_of_orders": [{"order": "the ground state's order (spins opposed in half of the Cr–Cr pairs at 4.91 Å, none at 6.87 Å, all at 7.03 Å and none at 7.04 Å)", "energy_meV_per_magnetic_atom": -18.4}, {"order": "spins opposed in half of the Cr–Cr pairs at 4.91 Å, all at 6.87 Å, all at 7.03 Å and none at 7.04 Å", "energy_meV_per_magnetic_atom": -17.1}, {"order": "spins opposed in all of the Cr–Cr pairs at 4.91 Å, none at 6.87 Å, none at 7.03 Å and none at 7.04 Å", "energy_meV_per_magnetic_atom": -11.2}, {"order": "spins opposed in half of the Cr–Cr pairs at 4.91 Å, all at 6.87 Å, none at 7.03 Å and none at 7.04 Å", "energy_meV_per_magnetic_atom": -5.9}, {"order": "parallel spins", "energy_meV_per_magnetic_atom": 0}]}, "structure": {"cell": {"a": 6.866, "b": 7.015, "c": 7.051}, "sites": [["Pb", "2a", 0, 0, 0], ["Cr", "2d", 0, 0, 0.5], ["Pa", "4l", 0, 0.5, 0.2596], ["O", "4i", 0, 0.3235, 0], ["O", "4j", 0, 0.2973, 0.5], ["O", "8o", 0.1913, 0, 0.2903]], "relaxed_in": "r²SCAN", "starting_structure": "a calculated one from the Alexandria database"}, "ground_state": {"method": "r²SCAN", "program": "dft", "energy_above_hull_meV_per_atom": 185}, "notes_on_the_results": {"notes": ["By their coarse meshes of k-points, the list's energies can be several meV off.", "Spins are opposed in half of the Cr–Cr pairs at 4.91 Å and in none at 6.87 Å. The spins form (010) layers 3.5 Å apart, two up and two down.", "This is the lowest state found from nine collinear starts. The list's distances and energies, per Cr, are from rougher runs with fewer k-points, on the structure relaxed from parallel spins. With the two compared states relaxed and with the full k-points, this state lies 20 meV per Cr below parallel spins. The list leaves out further states, from +72 up.", "The ground state's band edges weren't searched for again with spin–orbit coupling, so its gap with that may be too wide.", "Without a U, the gap in r²SCAN of a compound with moments on an open d shell can be several times too narrow."]}}